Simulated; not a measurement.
{"formula": "Mg8CuAu2", "space_group": "Immm", "property": "electric field gradients and quadrupole couplings", "method": {"name": "r²SCAN", "program": "dft", "known_error": "These runs use's own PAW data, which differ from the ground state's."}, "notes": ["The gradients are for atoms at rest. Vzz is the tensor's principal value of largest size. A coupling is the size of eQVzz/h, for the isotope's tabulated quadrupole moment Q (Stone, IAEA, INDC(NDS)-0833, 2021). A site's number counts its element's sites in the structure's order.", "Spin–orbit coupling is left out, which can move the gradients at and beside Au. In our tests it moved some heavy elements' by next to nothing, and Bi's in Bi₂Se₃ by over half."], "caution": "Some of these results are doubtful; see the notes after them.", "values": {"sites": {"Mg1": {"Vzz_1e21_V_per_m2": -1.25, "asymmetry": 0.74, "isotope": "25Mg", "quadrupole_coupling_size_MHz": 6.01, "highest_NQR_line_MHz": 1.66}, "Mg2": {"Vzz_1e21_V_per_m2": 1.11, "asymmetry": 0.34, "isotope": "25Mg", "quadrupole_coupling_size_MHz": 5.34, "highest_NQR_line_MHz": 1.57}, "Mg3": {"Vzz_1e21_V_per_m2": 0.83, "asymmetry": 0.2, "isotope": "25Mg", "quadrupole_coupling_size_MHz": 3.99, "highest_NQR_line_MHz": 1.19}, "Cu": {"Vzz_1e21_V_per_m2": 2.08, "asymmetry": 0.73, "isotope": "63Cu", "quadrupole_coupling_size_MHz": 11.1, "highest_NQR_line_MHz": 6.01}, "Au": {"Vzz_1e21_V_per_m2": -2.82, "asymmetry": 0.15, "Vzz_axis": "along a", "isotope": "197Au", "quadrupole_coupling_size_MHz": 37.3, "highest_NQR_line_MHz": 18.7}}}, "structure": {"cell": {"a": 4.495, "b": 7.531, "c": 12.42}, "sites": [["Mg", "4g", 0, 0.3095, 0], ["Mg", "4i", 0, 0, 0.1414], ["Mg", "8l", 0, 0.2208, 0.3422], ["Cu", "2b", 0, 0.5, 0.5], ["Au", "4j", 0.5, 0, 0.3076]], "relaxed_in": "r²SCAN", "starting_structure": "a calculated one from the Alexandria database"}, "ground_state": {"method": "r²SCAN", "program": "dft", "energy_above_hull_meV_per_atom": 64, "magnetic_order": "none"}, "notes_on_the_results": {"notes": ["At Au, a coarser mesh of k-points changes the gradient by 8%.", "By Löwdin's projections in the DFT code, Au's d orbitals hold 9.82 electrons, and dxy + dx²−y² − (dxz + dyz)/2 − dz² is 0.00, with z along the axis of Vzz. These counts move charge from anions to cations, so they compare only between sites with like neighbours, and to about 0.03 electron. A positive imbalance makes Vzz more positive, but uneven p orbitals, which aren't counted, often outweigh it.", "The gradient at Au is less sure than the known error says. Those of linear gold(I) were 11 to 38% too small, and those of square-planar gold(III) up to 1.9 mm/s off, most of all where the measured one is near zero.", "At Mg1, Mg2, Mg3 and Cu, a coarser mesh of k-points may change the gradient by up to a quarter, or by 0.04 × 10²¹ V/m² where it is small."]}, "run_times": {"this_property": ["r²SCAN single point with electric field gradients (11 atoms, 960 k-points): 94 s on 4 vCPUs (Intel Xeon).", "r²SCAN single point with electric field gradients on a coarser k-mesh as a check (11 atoms, 480 k-points): 30 s on 4 vCPUs (Intel Xeon).", "r²SCAN single point (11 atoms, 480 k-points): 14 s on 16 vCPUs (AMD EPYC).", "Together these used 12 vCPU-minutes."]}}